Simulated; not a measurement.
{"formula": "La2ScCu", "space_group": "P4mm", "property": "magnetic ground state among collinear orders", "method": {"name": "r²SCAN", "program": "dft", "known_error": "On metals with no moment on V to Ni or in an f shell in our tests, it told rightly whether a magnet has a net moment or is an antiferromagnet in 4 of 7, gave moments to 7 of 18 that have no magnetic order, and made weak magnets' moments several times too large. Its competing phases and elements may have used any of our builds. Put on one zero, their energies agreed within 0.13 meV per atom in nine of ten, but about one magnetic run in fifty ended in another state."}, "notes": ["The moments are spins alone, and a site's is that within a sphere whose radius is about 0.4 of its atom's shortest bond.", "A label such as La1 counts that element's sites, in the structure's order."], "caution": "Some of these results are doubtful; see the notes after them.", "structure": {"cell": {"a": 3.491, "c": 8.85}, "sites": [["La", "1a", 0, 0, 0], ["La", "1b", 0.5, 0.5, 0.337], ["Sc", "1a", 0, 0, 0.6269], ["Cu", "1b", 0.5, 0.5, 0.7698]], "relaxed_in": "r²SCAN", "starting_structure": "a calculated one from the Alexandria database"}, "values": {"magnetic_order": "antiferromagnetic", "kind_of_order_is_decided_in_this_method": true, "net_moment_μB_per_formula_unit": 0.0, "site_moments_μB": {"La1": [0.18, -0.18], "La2": [0.1, -0.1], "Sc": [0.18, -0.18]}, "list_of_orders": [{"order": "the ground state's order (spins opposed in none of the La1–Sc pairs at 3.30 Å and all at 5.55 Å)", "energy_meV_per_magnetic_atom": -2.4}, {"order": "spins opposed in all of the La1–Sc pairs at 3.30 Å and all at 5.55 Å", "energy_meV_per_magnetic_atom": 0}, {"order": "no moments", "energy_meV_per_magnetic_atom": 1.2}]}, "ground_state": {"method": "r²SCAN", "program": "dft", "energy_above_hull_meV_per_atom": 94}, "notes_on_the_results": {"notes": ["By their coarse meshes of k-points, the list's energies can be several meV off.", "Spins are parallel out to 3.56 Å, and opposed in all of the La1–La2 pairs at 3.87 Å and in none of the La1–Sc pairs at 4.81 Å. The spins form (001) layers 2.6 to 3.3 Å apart, three up and three down. DFT often gives a metal weak moments that the real one lacks, so this one's may not be real.", "This is the lowest state found from 13 collinear starts. The list's distances and energies, per La or Sc atom, are from rougher runs with fewer k-points, on the structure relaxed from parallel spins. With the full k-points, and relaxed only where that promised a gain, this state lies 1.1 meV per La or Sc atom below the state that parallel spins led to. Relaxing this order promised next to no gain, so its structure is the one to which the parallel start relaxed. Some spins of a parallel start turned over by themselves, so there is no relaxed parallel state to compare with."]}}